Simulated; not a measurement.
{"title": "The residual resistivity of amorphous Cu80Al20", "composition, at.%": {"Cu": 80.0, "Al": 20.0}, "series": ["The residual resistivity of amorphous Cu–Al"], "method": "The Kubo–Greenwood formula, summed by our own script on the levels and velocities of plane-wave PAW DFT in VASP 6.6.1, in r²SCAN, PBEsol and LDA, all on structures that PBEsol relaxed at 400 eV on 2×2×2 k-points. Each method has one self-consistent run on each cell, on 8 other inequivalent k-points, at 400 eV, with a Gaussian smearing of 0.1 eV and the PBE PAW datasets Al and Cu. The runs have no spin, and no moments were tried. A periodic cell conducts perfectly by itself, so each one's conductivity, as a mean over directions, was summed with an added scattering rate η of 0.1 to 0.5 eV (a Lorentzian's half width), and fitted to 1/(ρ + aη) + cη. The result is the cells' mean ρ, and the extrapolation is our own. The atoms are at rest, so it leaves out phonons, as well as grain boundaries, surfaces, spin–orbit coupling and localisation beyond the cell.", "structures found by": "Three glasses of 140 atoms in a cube were quenched on the learned potential PET-MAD-XS, which has no spin, with every mass set to 40 u. Each random packing was held at 2400 K for 4 ps, cooled to 720 K at a fixed volume, in 5 or 20 ps, and then further at zero pressure. The learned potential PET-MAD relaxed its atoms, and PBEsol then relaxed those and its volume. That is a far faster quench than any real one, and a deposited film may be less dense, differently ordered, partly crystalline or of several phases.", "our tests": "We haven't tested the size of the glass's cell, or the speed of its quench.", "lab check": "This method missed its lab check on glasses. r²SCAN (or PBEsol, for one with moments) was off by a factor of 1.5 on average, where our limit for passing is 1.35, against the measured resistivities of 14 amorphous alloys of transition metals with Si, Al or N. It was too low for 12 of them, and sevenfold too low for the richest in Si. It also put two of Ti with Si in the wrong order, among three pairs that differ only in composition. All were of two elements, only one had N, and none had Cu, Ru, Rh, Ir, B, C, O or two transition metals.", "doubts": ["Some of these results are doubtful; see the notes after them."], "results": {"r²SCAN": {"the residual resistivity, in µΩ·cm": 38.8, "the same from each cell alone, µΩ·cm": [32.0, 45.7, 38.7], "the same from η of 0.2 to 0.6 eV, µΩ·cm": 43.0, "states at the Fermi level, per eV and atom": 0.3}, "PBEsol": {"the residual resistivity, in µΩ·cm": 36.9, "the same from each cell alone, µΩ·cm": [30.6, 43.2, 36.9], "the same from η of 0.2 to 0.6 eV, µΩ·cm": 40.7, "states at the Fermi level, per eV and atom": 0.31}, "LDA": {"the residual resistivity, in µΩ·cm": 35.8, "the same from each cell alone, µΩ·cm": [29.6, 42.0, 35.8], "the same from η of 0.2 to 0.6 eV, µΩ·cm": 39.6, "states at the Fermi level, per eV and atom": 0.31}}, "the methods' range, as % of their mean": 8, "each element's rough share of the states at the Fermi level within the atoms' spheres, in r²SCAN, %": {"Cu": 92, "Al": 8}, "the relaxed cells, in PBEsol": {"density, g/cm³": 7.68, "shortest and typical distance from an atom of the first element to the nearest of the second, Å": {"Al–Al": [2.51, 2.84], "Al–Cu": [2.32, 2.42], "Cu–Cu": [2.29, 2.41]}}, "the first cell": {"vectors, Å": [[11.935, 0.0, 0.0], [0.0, 11.935, 0.0], [0.0, 0.0, 11.935]], "atoms, Å": [["Al", 7.53, 1.97, 4.48], ["Al", 7.03, 5.81, 5.4], ["Al", 2.13, 7.72, 8.86], ["Al", 9.3, 11.68, 5.62], ["Al", 6.18, 0.01, 2.48], ["Al", 2.76, 10.17, 2.9], ["Al", 2.55, 1.94, 2.71], ["Al", 3.63, 9.61, 10.17], ["Al", 9.04, 3.86, 7.0], ["Al", 11.64, 4.04, 6.3], ["Al", 8.11, 7.86, 11.58], ["Al", 6.23, 9.75, 8.84], ["Al", 1.6, 4.01, 8.63], ["Al", 11.76, 6.1, 9.89], ["Al", 0.52, 6.01, 2.64], ["Al", 11.34, 1.98, 9.73], ["Al", 4.72, 9.52, 1.01], ["Al", 2.83, 6.31, 4.24], ["Al", 5.43, 9.76, 6.09], ["Al", 8.14, 0.3, 0.54], ["Al", 9.72, 4.1, 10.81], ["Al", 4.99, 5.81, 10.26], ["Al", 10.89, 0.03, 1.38], ["Al", 0.78, 9.81, 7.27], ["Al", 0.9, 1.98, 0.2], ["Al", 8.9, 8.5, 8.56], ["Al", 6.06, 2.4, 8.45], ["Al", 10.56, 7.94, 3.94], ["Cu", 10.3, 9.98, 7.15], ["Cu", 0.56, 6.06, 0.29], ["Cu", 7.07, 0.61, 9.93], ["Cu", 1.14, 8.02, 11.04], ["Cu", 10.9, 4.08, 8.67], ["Cu", 0.24, 0.02, 10.95], ["Cu", 11.52, 8.2, 8.69], ["Cu", 2.2, 10.59, 5.48], ["Cu", 8.4, 4.24, 3.69], ["Cu", 6.98, 7.07, 9.45], ["Cu", 7.93, 2.51, 11.41], ["Cu", 11.22, 4.12, 1.26], ["Cu", 8.15, 7.12, 3.84], ["Cu", 9.75, 5.71, 5.24], ["Cu", 3.87, 4.33, 2.69], ["Cu", 9.7, 2.25, 2.66], ["Cu", 1.94, 1.89, 9.87], ["Cu", 4.66, 7.76, 8.85], ["Cu", 5.83, 8.53, 11.02], ["Cu", 8.91, 8.26, 1.9], ["Cu", 0.4, 6.03, 5.04], ["Cu", 7.98, 1.58, 6.85], ["Cu", 10.44, 1.73, 7.35], ["Cu", 1.47, 11.9, 1.34], ["Cu", 5.65, 5.97, 3.17], ["Cu", 11.23, 7.95, 1.49], ["Cu", 11.05, 4.07, 3.8], ["Cu", 5.92, 7.88, 4.65], ["Cu", 3.73, 2.93, 4.69], ["Cu", 7.66, 6.1, 1.7], ["Cu", 4.08, 0.27, 4.05], ["Cu", 9.67, 0.3, 10.61], ["Cu", 6.65, 11.63, 5.0], ["Cu", 4.3, 3.68, 7.13], ["Cu", 2.34, 5.66, 10.51], ["Cu", 9.87, 6.12, 0.29], ["Cu", 3.96, 11.9, 1.4], ["Cu", 0.32, 10.05, 2.55], ["Cu", 6.14, 4.15, 1.35], ["Cu", 10.45, 10.11, 9.81], ["Cu", 4.91, 2.14, 2.43], ["Cu", 7.82, 10.04, 6.74], ["Cu", 7.76, 9.62, 4.04], ["Cu", 6.01, 3.7, 3.93], ["Cu", 9.97, 5.91, 2.66], ["Cu", 3.51, 1.71, 7.99], ["Cu", 9.28, 6.3, 9.76], ["Cu", 3.98, 4.47, 0.13], ["Cu", 10.89, 0.34, 3.87], ["Cu", 5.24, 10.0, 3.48], ["Cu", 11.44, 7.95, 6.21], ["Cu", 10.58, 8.07, 11.01], ["Cu", 5.39, 6.51, 0.74], ["Cu", 5.74, 5.6, 7.77], ["Cu", 0.43, 2.19, 4.91], ["Cu", 0.85, 6.03, 7.53], ["Cu", 3.56, 8.76, 4.79], ["Cu", 11.93, 9.9, 0.13], ["Cu", 3.34, 9.54, 7.57], ["Cu", 10.46, 6.18, 7.54], ["Cu", 5.49, 11.11, 11.17], ["Cu", 6.47, 8.17, 2.25], ["Cu", 8.78, 4.04, 1.21], ["Cu", 4.36, 7.28, 6.49], ["Cu", 10.27, 2.1, 0.24], ["Cu", 2.06, 11.75, 8.05], ["Cu", 0.92, 2.0, 7.5], ["Cu", 3.78, 3.68, 9.65], ["Cu", 1.97, 7.75, 6.33], ["Cu", 4.39, 11.48, 8.89], ["Cu", 3.5, 7.61, 11.6], ["Cu", 9.57, 10.07, 0.37], ["Cu", 4.64, 5.16, 5.33], ["Cu", 2.84, 6.09, 1.48], ["Cu", 7.37, 2.22, 2.06], ["Cu", 9.87, 2.34, 5.11], ["Cu", 4.04, 7.84, 2.62], ["Cu", 1.19, 10.06, 9.73], ["Cu", 2.41, 9.94, 0.32], ["Cu", 8.95, 7.98, 6.01], ["Cu", 9.92, 10.15, 2.92], ["Cu", 7.42, 5.36, 11.35], ["Cu", 8.15, 6.07, 7.52], ["Cu", 1.6, 4.07, 3.79], ["Cu", 4.14, 11.69, 6.5], ["Cu", 7.17, 10.03, 0.95], ["Cu", 5.86, 1.38, 0.31], ["Cu", 8.84, 2.25, 9.13], ["Cu", 11.56, 11.8, 8.54], ["Cu", 1.18, 8.28, 4.06], ["Cu", 1.69, 8.13, 1.62], ["Cu", 2.45, 1.22, 5.76], ["Cu", 4.62, 1.47, 10.22], ["Cu", 3.31, 5.71, 8.09], ["Cu", 3.38, 2.15, 0.27], ["Cu", 7.97, 10.23, 10.47], ["Cu", 8.51, 0.09, 3.14], ["Cu", 0.44, 3.96, 10.88], ["Cu", 8.87, 11.65, 8.34], ["Cu", 6.69, 3.69, 6.4], ["Cu", 6.39, 11.88, 7.55], ["Cu", 0.08, 0.1, 6.15], ["Cu", 1.34, 0.11, 3.81], ["Cu", 0.14, 2.08, 2.49], ["Cu", 2.83, 11.88, 10.95], ["Cu", 1.75, 3.96, 1.26], ["Cu", 5.87, 3.48, 10.83], ["Cu", 2.2, 4.4, 6.13], ["Cu", 6.66, 7.91, 7.11], ["Cu", 5.41, 1.7, 5.95], ["Cu", 11.51, 10.06, 4.91], ["Cu", 7.54, 4.36, 9.13]]}, "notes_on_the_results": {"doubts": ["A glass began to crystallise in its first quench, and was cooled again faster.", "A glass has some crystalline order, by its bonds' orientations or its Bragg peaks."]}, "run_times": ["melting and quenching, on the learned potential PET-MAD-XS, 3 runs (140 atoms): 833 to 1,154 s each on 4 vCPUs (AMD EPYC, Intel Xeon).", "relaxations with the learned potential PET-MAD, and not DFT, 3 runs (140 atoms): 26 to 47 s each on 4 vCPUs (AMD EPYC, Intel Xeon).", "PBEsol relaxation, in VASP, 3 runs (140 atoms): 796 to 1,195 s each on 32 vCPUs (AMD EPYC, Intel Xeon).", "r²SCAN single point with optical matrix elements, in VASP, 3 runs (140 atoms): 868 to 1,193 s each on 32 vCPUs (AMD EPYC, Intel Xeon).", "PBEsol single point with optical matrix elements, in VASP, 3 runs (140 atoms): 772 to 1,475 s each on 32 vCPUs (AMD EPYC).", "LDA single point with optical matrix elements, in VASP, 3 runs (140 atoms): 646 to 1,050 s each on 32 vCPUs (AMD EPYC, Intel Xeon)."]}